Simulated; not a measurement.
{"formula": "Ti2AuIn", "space_group": "P4/mmm", "property": "magnetic ordering temperature, exchange couplings and magnons", "method": {"name": "r²SCAN linear response, with a classical Monte Carlo", "program": "The DFT code and UppASD 6.0.2"}, "notes": ["The spins are turned slightly, with all the electrons free to relax, and the energy is mapped on E = −Σ J e·e over pairs of unit vectors, so a positive J favours parallel spins.", "The model leaves out anisotropy, which can hold a collinear order against a small gain.", "The Curie–Weiss temperature is much rougher than an ordering temperature, and can have the wrong sign where couplings compete.", "A coupling's neighbours are the number of such pairs that an atom of its first site has, on average.", "The values leave out spin–orbit coupling.", "The remaining notes are on the crystal's structure and ground state.", "r²SCAN can give a metal moments that are too large, or that the real one lacks, and can choose the wrong order."], "caution": "Some of these results are doubtful; see the notes after them.", "structure": {"cell": {"a": 4.09, "c": 4.278}, "sites": [["Ti", "2e", 0, 0.5, 0.5], ["Au", "1a", 0, 0, 0], ["In", "1c", 0.5, 0.5, 0]], "relaxed_in": "r²SCAN", "starting_structure": "a calculated one from the Alexandria database"}, "values": {"curie_temperature_K": null, "mean_field_temperature_K": null, "curie_weiss_temperature_K": 358, "model_keeps_the_order": false, "magnon_bandwidth_meV": null, "mean_spins_with_what_they_induce_μB": {"Ti": 1.11}, "chief_couplings": [{"pair": "Ti–Ti", "distance_Å": 2.89, "neighbours": 4, "J_meV": 31.5}, {"pair": "Ti–Ti", "distance_Å": 4.09, "neighbours": 2, "J_meV": -9.0}, {"pair": "Ti–Ti", "distance_Å": 4.09, "neighbours": 2, "J_meV": -6.3}, {"pair": "Ti–Ti", "distance_Å": 5.16, "neighbours": 8, "J_meV": -2.3}, {"pair": "Ti–Ti", "distance_Å": 5.78, "neighbours": 4, "J_meV": 1.0}, {"pair": "Ti–Ti", "distance_Å": 5.92, "neighbours": 8, "J_meV": 0.7}, {"pair": "Ti–Ti", "distance_Å": 7.75, "neighbours": 16, "J_meV": 0.49}]}, "ground_state": {"method": "r²SCAN", "program": "dft", "energy_above_hull_meV_per_atom": 0, "magnetic_order": "ferromagnetic", "kind_of_order_is_decided_in_this_method": false}, "notes_on_the_results": {"notes": ["In this calculation it is a metal. The moment on Au (0.11 μB) counts as induced, and not as a spin. Induced moments are by Hirshfeld's partitioning.", "All of one atom's couplings add up to: Ti +92.5 meV. The model fades them out between 12 and 24 Å, and each sum is of the faded ones, though the chief couplings are given whole.", "Cooled in UppASD, the model ends in a spiral with a period of about 14 Å, 2.6 meV per spin below this order. That gain is 5.3% of the cooled state's energy. In that state the Ti–Ti pairs at 5.16 Å that are parallel in this order have a mean cosine of −0.38, and the Ti–Ti pairs at 7.75 Å that are parallel in this order have a mean cosine of −0.38.", "In a classical Monte Carlo (UppASD) the cooled state orders at 159 K, against 377 K in mean field. Since that state isn't the collinear order that was calculated, neither of its temperatures is given as a value. Couplings from small turns may not hold so far from the calculated order, so they suggest only that turning some spins would lower it. Moments this small change their size as they turn, which the model leaves out, so the temperatures may be wrong by a factor of two or more.", "The response is on a k-mesh of 1,296 points, with a smearing of 0.1 eV.", "A metal's distant couplings converge slowly. In our test on 142 metals of up to 16 atoms, by the force theorem, a k-mesh 1.5 times as fine, with the couplings faded out by 36 Å, changed the mean-field temperature by a median 1%. It changed those stiffnesses and magnon speeds that we would give as values by a median 3%, and one in ten by over 14%, and it reversed the order's stability against small turns in 9 of the metals.", "The remaining notes are on the crystal's structure and ground state.", "The magnetic order is undecided, since the lowest states are too close to rank with confidence."]}, "run_times": {"this_property": ["r²SCAN single point (4 atoms, 200 k-points, spin-polarised, light settings): 7 s on 4 vCPUs (AMD EPYC).", "r²SCAN single point with exchange couplings (4 atoms, 1,296 k-points, spin-polarised): 14 min on 4 vCPUs (Intel Xeon).", "UppASD, classical Heisenberg Monte Carlo temperature scan with the model's ground state (2 spins and 1,606 couplings per cell, supercells of some thousands of spins): 10 min on 4 vCPUs (AMD EPYC).", "Together these used 95 vCPU-minutes."]}}